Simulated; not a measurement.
{"formula": "Ca3FeAlSi3O12", "space_group": "Ia-3", "property": "band gap and magnetic moments under pressure", "method": {"name": "r²SCAN+U (U = 2.5 eV on Fe), from cells of slightly less and more volume with the shape and atoms relaxed, at 0 K", "program": "dft", "known_error": "In our tests of r²SCAN on nine mostly stiff crystals without moments, the gap's dE/d ln V was on average 1.0 eV from the measured one and its dE/dP 7 meV per GPa, though a soft crystal's error per GPa can be many times that, and those tests say nothing of a magnet's slopes."}, "notes": ["The remaining notes are on the crystal's structure and ground state.", "In our tests on oxides, the gap in r²SCAN with a U missed measured ones by 0.5 eV on average, and was about as often too wide as too narrow.", "r²SCAN+U can choose the wrong magnetic order, or give one to a crystal that really has none."], "structure": {"cell": {"a": 11.958}, "sites": [["Ca", "24d", 0.1226, 0, 0.25], ["Fe", "8a", 0, 0, 0], ["Al", "8b", 0.25, 0.25, 0.25], ["Si", "24d", 0.3707, 0, 0.25], ["O", "48e", 0.0423, 0.0494, 0.6555], ["O", "48e", 0.0985, 0.2054, 0.2855]], "relaxed_in": "r²SCAN+U (U = 2.5 eV on Fe)", "starting_structure": "a calculated one from the Materials Project"}, "values": {"gap_slope_with_pressure_meV_per_GPa": 11.2, "gap_slope_with_log_volume_eV": -1.82, "least_direct_gap_slope_with_log_volume_eV": -1.82, "log_moment_slope_with_log_volume": 0.0, "hydrostatic_bulk_modulus_GPa": 163}, "ground_state": {"method": "r²SCAN+U", "program": "dft", "energy_above_hull_meV_per_atom": 3, "band_gap_eV": 3.02, "magnetic_order": "antiferromagnetic"}, "notes_on_the_results": {"notes": ["With 2% less and more volume (steps of 0.02 in ln V), and the shape and atoms relaxed, in the same magnetic order, the pressure changes by +3.40 and −3.11 GPa, which is a bulk modulus of 163 GPa.", "The r²SCAN+U gap changes by +34 meV when squeezed and by −39 meV when stretched, so dE/d ln V is −1.82 eV and dE/dP is 11.2 meV per GPa.", "The gap stays direct, so the least direct gap has nearly the same slope.", "The integral of the spin density's size, which is 0.25 μB per atom, changes by 0.00% when squeezed and by 0.00% when stretched, so d ln m/d ln V is 0.00."]}, "run_times": {"this_property": ["r²SCAN+U relaxation in a fixed cell, 3 runs (160 atoms, 32 k-points, spin-polarised): from 2.2 min to 4.5 min (both of those: 4 steps) on 16 vCPUs (Intel Xeon), summing to 9.2 min.", "r²SCAN+U single point with band energies, 3 runs (160 atoms, 32 k-points, bands at 24 k-points, spin-polarised): 5.3 to 8.1 min each on 16 vCPUs (Intel Xeon), summing to 20 min.", "Together these used 7.7 vCPU-hours."]}}